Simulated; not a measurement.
{"formula": "Sr2Pd4SnAs3", "space_group": "P-4m2", "property": "orbital make-up of the electronic states", "method": {"name": "r²SCAN, with Löwdin's projections of the states", "program": "our DFT code", "known_error": "In our tests on 61 crystals, our DFT code and VASP agreed within 0.05 eV on a centre and 1 point on a share nine times in ten, but another choice of orbitals often changes a share by 10 to 60% of itself, and typically moves a centre by 0.1 eV, or by 0.3 for an early metal's d and 0.7 for a metal's p."}, "notes": ["Our DFT code projects the states on free atoms' orbitals, made orthogonal by Löwdin's method, and our own script averages over energy, so counts and shares are approximate.", "A shell's centre is the mean energy of the middle 80% of its filled states, over all its element's atoms, and its marks are the means around their 10% and 90% points. Its count includes its share of the bonds, so a formally empty shell has one too.", "Energies are from the Fermi level, and states are counted down to −12 eV, or −17 for Sn 5s, Sn 5p, As 4s and As 4p. A shell may have gaps between its marks, so its centre is a mean and needn't be a level. Weight in a distant band can pull a mark far out, and the centre too.", "Densities of states are of both spins, and are converged to about 5%, except beside narrow peaks and in dips. Those at the Fermi level are averaged over about 0.1 eV, so beside a steep edge they take in its tail.", "The rest of the states lies in shells that aren't named, such as most elements' outer s, or in no orbital, as between the atoms. Most metals' empty p shells aren't projected on, so their neighbours' counts and shares take in part of that weight.", "The empty d shell of Sr is projected on for the shares, and not for the counts.", "The d shell of Sr is wide enough to take in part of the neighbours' states, so its weight at the Fermi level can be too high.", "These states are calculated without spin–orbit coupling, which would split Sn 5p."], "structure": {"cell": {"a": 4.417, "c": 10.603}, "sites": [["Sr", "2g", 0, 0.5, 0.2376], ["Pd", "1a", 0, 0, 0], ["Pd", "1b", 0.5, 0.5, 0], ["Pd", "2g", 0, 0.5, 0.6398], ["Sn", "1c", 0.5, 0.5, 0.5], ["As", "1d", 0, 0, 0.5], ["As", "2g", 0, 0.5, 0.8749]], "relaxed_in": "r²SCAN", "starting_structure": "a calculated one from the Alexandria database"}, "values": {"filled_shells": {"Pd 4d": {"electrons_per_atom": 9.3, "centre_eV": -3.28, "lower_mark_eV": -4.9, "upper_mark_eV": -1.5}, "Sn 5s": {"electrons_per_atom": 1.5, "centre_eV": -7.38, "lower_mark_eV": -9.4, "upper_mark_eV": -1.5}, "Sn 5p": {"electrons_per_atom": 2.7, "centre_eV": -3.16, "lower_mark_eV": null, "upper_mark_eV": -0.5}, "As 4s": {"electrons_per_atom": 1.7, "centre_eV": -11.33, "lower_mark_eV": -12.1, "upper_mark_eV": -5.2}, "As 4p": {"electrons_per_atom": 3.8, "centre_eV": -3.5, "lower_mark_eV": -5.4, "upper_mark_eV": -0.5}}, "states_at_the_fermi_level_per_eV_per_atom": 0.56, "mean_states_per_eV_per_atom_in_ranges_from_the_fermi_level": {"−1.5 to 0 eV": 0.56, "−0.3 to 0 eV": 0.58, "0 to 0.3 eV": 0.46, "0 to 1.5 eV": 0.35}, "shares_at_the_fermi_level_percent": {"As 4p": 34, "Pd 4d": 31, "Sr 4d": 14, "Sn 5p": 8, "As 4s": 3, "Sn 5s": 2, "the rest": 7}, "states_at_the_fermi_level_per_eV_per_atom_of_its_element": {"Sr 4d": 0.4, "Pd 4d": 0.43, "Sn 5s": 0.14, "Sn 5p": 0.45, "As 4s": 0.063, "As 4p": 0.65}}, "ground_state": {"method": "r²SCAN", "program": "our DFT code", "energy_above_hull_meV_per_atom": 64, "magnetic_order": "none"}, "notes_on_the_results": {"notes": ["Part of Sn 5p lies far down, among the s bands, which pull its lower mark down to −7.3 eV, so that isn't given as a value.", "Within 1.5 eV of the Fermi level the density of states, per eV and atom and averaged over about 0.1 eV, is highest (0.72) at −0.80 eV. Within 1.5 eV of the Fermi level it is lowest (0.22) at the upper end of that range."]}, "run_times": {"this_property": ["Our DFT code, r²SCAN single point with density of states, 2 runs (10 atoms, 256 k-points, 1,575-point k-mesh for the density of states): 23 to 39 s each on 16 vCPUs (AMD EPYC).", "Of these, the runs added for the analysis of the shells (methods run: r²SCAN) used 6.1 vCPU-minutes.", "Of these, the runs added for the analysis of the Fermi level (methods run: r²SCAN) used 10 vCPU-minutes.", "A calculation may also rest on runs that weren't added for it."]}}